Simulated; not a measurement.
{"conductor": "RuAl (CsCl type)", "boundary": "Σ5 (310)[001] symmetric tilt boundary", "disorientation_deg": 36.9, "guest": "Cl in place of Al", "series": ["The resistance that guests add to the Σ5 (310)[001] symmetric tilt boundary of RuAl (CsCl type)", "The resistance that Cl adds to conductors' grain boundaries"], "method": "Landauer transmission at zero bias between two semi-infinite perfect crystals, from plane-wave PAW DFT in our DFT code, in r²SCAN, PBEsol and LAK (the meta-GGA of Lebeda, Aschebrock and Kümmel), all on one structure. The junction's potential comes from a slab of 102 atoms, with about 15 Å or more of each crystal, k-points that span 38 Å or more, a Gaussian smearing of 0.1 eV and no search for lower electronic states. The program then solved that slab again with Fermi–Dirac occupations at 300 K, on k-points that it chose for an error of 1% in the resistance (280 inequivalent ones in r²SCAN, where the table of runs counts the first run's). Each crystal's potential comes from a bulk run of its own. The plane waves fade out smoothly around 450 eV in r²SCAN, 390 eV in PBEsol and 570 eV in LAK. The conductance per area, G, is averaged over the electrons' energies at 300 K, with the atoms at rest, and is summed over 558 inequivalent k-points in r²SCAN, which the program refined. With G₁ and G₂ the perfect crystals' ballistic conductances, the specific resistance is 1/G − (1/G₁ + 1/G₂)/2, a formula that takes the arriving electrons' directions to be randomised. 1 fΩ m² is 10⁻¹⁵ Ω m². Those sizes and methods are of the cell with 3.55 guests per nm². The clean boundary has the same cutoffs, in its own repeat.", "structure_found_by": "The clean boundary is flat, ordered and at 0 K. 759 trials on interatomic potentials, ranked by the learned potential PET-MAD, proposed its forms, at the crystal's own composition. r²SCAN relaxed the best in a periodic bicrystal, whose boundaries are about 13 Å apart, and this is the lowest that ended soundly, or the simplest that ties with it. It was then set between two perfect crystals at r²SCAN's lattice, which were held at the offset of that bicrystal's grains, and r²SCAN relaxed the 18 Å between them again, in a slab with about 7 Å or more of each. At 1.18 guests per nm², a learned potential proposed the guest's sites, r²SCAN relaxed 6 of them, and the lowest sound one was taken. Each denser cell starts from that site in a smaller repeat, with no new search, so it needn't be the lowest form at its coverage, and whether it would form wasn't calculated. Every cell was relaxed as a bicrystal with guests at one of its two boundaries, whose grains could part and slide, and then between perfect crystals as the clean one was. The guests are an ordered array, and not a random one. The dilute guest had no moment over 0.1 μB, so no cell has spin.", "tests": "On 15 ordered grain boundaries in 11 conductors, 25 Å of each crystal in the slab changed the resistance by at most 0.5%. Relaxing a region about 10 Å thicker around each of those boundaries changed its resistance by at most 2%. As a second code, SIESTA with TBtrans repeated 200 of our smaller ordered boundaries in PBEsol, on the same structures and by the same formula. Of those, 95 had a guest, and 183 were drawn at random. It gave no result on 2 more. Our DFT code's whole resistance differed from SIESTA's by a median 1.3%, and by at most 20%. In seven null tests, in which the guest was the host's own atom in a shaken supercell, the resistance came within 1.5% of the clean boundary's, and our margin for a real change is twice that. Without the refined run, what the guests add in the main method moved by a median 0.2% of the clean boundary's resistance, and by at most 3%, in 51 cells of 19 cases. A null test at copper's coherent twin was then 3.6% off, so without that run the margin is 7% at a boundary that reflects under a tenth.", "lab_check": "We found no usable measurement of what a known amount of an impurity adds to a boundary's resistance. On elemental metals' clean boundaries this method missed its lab check, as in earlier studies, since real polycrystals resisted up to several times as much.", "the_dilute_site": {"about": "In r²SCAN, PBEsol and RPBE, on r²SCAN's structures, scaled to each method's lattice, at a fixed length and at 0 K. A negative energy favours the boundary over the guest's lowest such site in the bulk. In 20 tests, twice the area moved such an energy by about 0.04 eV on average (3 to 6% of the mean size), and by 0.2 eV at most. The lab check above isn't of these energies.", "sort": "in place of Al", "distance_from_the_boundary's_plane_A": 0.76, "segregation_energy_eV": {"r²SCAN": -1.83, "PBEsol": -1.82, "RPBE": -1.86}}, "by_coverage": [{"guests_per_nm2": 1.18, "guests'_spacing_along_their_rows_and_between_those_A": [8.9, 9.5], "doubts": ["Some of these results are doubtful; see the notes after them."], "results": {"r²SCAN": {"specific_resistance_fOhm_m2": 2.43, "conductance_per_fOhm_m2": 0.3129, "perfect_crystal's_ballistic_conductance_per_fOhm_m2": 1.31, "percent_of_channels_reflected": 76.1, "program's_estimate_of_the_k_sum's_error_in_the_conductance_percent": 0.6}, "PBEsol": {"specific_resistance_fOhm_m2": 2.28, "conductance_per_fOhm_m2": 0.3283, "perfect_crystal's_ballistic_conductance_per_fOhm_m2": 1.31, "percent_of_channels_reflected": 74.9, "program's_estimate_of_the_k_sum's_error_in_the_conductance_percent": 0.7}, "LAK": {"specific_resistance_fOhm_m2": 2.61, "conductance_per_fOhm_m2": 0.2962, "perfect_crystal's_ballistic_conductance_per_fOhm_m2": 1.3, "percent_of_channels_reflected": 77.3, "program's_estimate_of_the_k_sum's_error_in_the_conductance_percent": 0.6}}, "clean_boundary's_specific_resistance_fOhm_m2": {"r²SCAN": 2.38, "PBEsol": 2.23, "LAK": 2.56}, "added_resistance_fOhm_m2": {"r²SCAN": 0.05, "PBEsol": 0.05, "LAK": 0.05}, "added_as_percent_of_the_clean": {"r²SCAN": 2, "PBEsol": 2, "LAK": 2}, "agreement": "The change is within our margin of 3% in every method.", "in_r²SCAN": {"guest's_neighbours_within_1.25_times_its_shortest_bonds_A": {"Ru": [2.31, 2.31, 2.35, 2.35], "Al": [2.62, 2.78, 2.81]}, "widening_over_the_clean_boundary_A": 0.04, "grains'_slide_from_the_start_A": 0.06, "largest_change_in_a_distance_under_3.5_A_from_the_start_A": 0.03, "guest's_Bader_charge_e": -0.69}, "notes_on_the_results": {"doubts": ["In the transmission's longer slab r²SCAN leaves a force of 0.12 eV/Å on a relaxed atom."]}}, {"guests_per_nm2": 3.55, "guests'_spacing_along_their_rows_and_between_those_A": [3.0, 9.4], "doubts": ["Some of these results are doubtful; see the notes after them."], "results": {"r²SCAN": {"specific_resistance_fOhm_m2": 2.51, "conductance_per_fOhm_m2": 0.3054, "perfect_crystal's_ballistic_conductance_per_fOhm_m2": 1.3, "percent_of_channels_reflected": 76.6, "program's_estimate_of_the_k_sum's_error_in_the_conductance_percent": 0.8}, "PBEsol": {"specific_resistance_fOhm_m2": 2.27, "conductance_per_fOhm_m2": 0.3294, "perfect_crystal's_ballistic_conductance_per_fOhm_m2": 1.31, "percent_of_channels_reflected": 74.9, "program's_estimate_of_the_k_sum's_error_in_the_conductance_percent": 0.8}, "LAK": {"specific_resistance_fOhm_m2": 2.79, "conductance_per_fOhm_m2": 0.2811, "perfect_crystal's_ballistic_conductance_per_fOhm_m2": 1.3, "percent_of_channels_reflected": 78.4, "program's_estimate_of_the_k_sum's_error_in_the_conductance_percent": 0.8}}, "clean_boundary's_specific_resistance_fOhm_m2": {"r²SCAN": 2.38, "PBEsol": 2.23, "LAK": 2.56}, "added_resistance_fOhm_m2": {"r²SCAN": 0.13, "PBEsol": 0.04, "LAK": 0.23}, "added_as_percent_of_the_clean": {"r²SCAN": 5, "PBEsol": 2, "LAK": 9}, "agreement": "The change is within our margin of 3% in some of the methods.", "in_r²SCAN": {"guest's_neighbours_within_1.25_times_its_shortest_bonds_A": {"Ru": [2.38, 2.38, 2.42, 2.42], "Al": [2.57, 2.78, 2.92, 2.95]}, "widening_over_the_clean_boundary_A": 0.13, "grains'_slide_from_the_start_A": 0.16, "largest_change_in_a_distance_under_3.5_A_from_the_start_A": 0.37, "guest's_Bader_charge_e": -0.68}, "notes_on_the_results": {"doubts": ["The methods differ by more than twofold on what the guest adds, so its size is unsettled.", "In the transmission's longer slab r²SCAN leaves a force of 0.11 eV/Å on a relaxed atom."]}}], "the_boundary": {"about": "In r²SCAN, for the clean boundary in the periodic bicrystal. A bond joins unlike atoms within 3.23 Å. An atom is disturbed if its neighbours lie, as a root mean square, over a tenth of the shortest bond from their places in either grain.", "lattice_constants_A": [2.983, 2.983, 2.983], "energy_J_m2": 1.424, "excess_volume_A3_per_A2": 0.25, "repeat's_area_A2": 28.1, "the_boundary's_plane_is": "no mirror or glide plane", "disturbed_atoms_per_nm2": 42.6, "net_bonds_missing_per_nm2": 21.3, "shortest_distances_A": {"bicrystal": {"Al–Al": 2.65, "Al–Ru": 2.41, "Ru–Ru": 2.57}, "bulk": {"Al–Al": 2.98, "Al–Ru": 2.58, "Ru–Ru": 2.98}}}, "structure_at_3.55_guests_per_nm2": {"guest's_place_among_the_atoms_between_counted_from_0": 18, "repeat_in_the_plane_A": [[2.983, 0.0, 0.0], [0.0, 9.4332, 0.0]], "lower_crystal": {"fills_the_heights_below_A": 3.12, "vectors_A": [[2.983, 0.0, 0.0], [0.0, 9.4332, 0.0], [0.0, -2.83, 0.9433]], "atoms_A": [["Ru", -1.491, 6.688, 4.535], ["Al", 0.001, 5.744, 6.422]]}, "atoms_between_A": [["Al", 0.001, 4.795, 3.599], ["Ru", 1.492, 0.085, 3.58], ["Al", 0.001, 1.966, 4.536], ["Ru", 1.493, 6.691, 4.522], ["Al", 0.001, 8.584, 5.465], ["Ru", 1.493, 3.844, 5.492], ["Al", 0.001, 5.759, 6.379], ["Ru", 1.493, 1.027, 6.433], ["Ru", 1.493, 7.656, 7.358], ["Al", 0.001, 2.857, 7.399], ["Ru", 1.493, 4.779, 8.256], ["Al", 0.001, 0.1, 8.315], ["Al", 0.001, 6.603, 9.087], ["Ru", 1.493, 1.928, 9.386], ["Al", 0.001, 3.9, 10.012], ["Ru", 1.493, 8.424, 10.28], ["Al", 0.001, 0.908, 11.164], ["Ru", 1.492, 5.653, 11.314], ["Cl", 0.001, 7.479, 11.87], ["Ru", 0.001, 3.097, 12.31], ["Ru", 1.493, 1.109, 13.324], ["Al", 0.001, 5.536, 13.558], ["Ru", 1.493, 3.711, 14.333], ["Al", 0.001, 8.585, 14.421], ["Ru", 1.493, 6.639, 15.262], ["Al", 0.001, 1.874, 15.324], ["Ru", 1.493, 0.036, 16.244], ["Al", 0.001, 4.769, 16.282], ["Ru", 1.493, 2.879, 17.172], ["Al", 0.001, 7.587, 17.181], ["Al", 0.001, 0.997, 18.132], ["Ru", 1.493, 5.714, 18.149], ["Al", 0.001, 3.819, 19.068], ["Ru", 1.493, 8.542, 19.065], ["Al", 0.001, 6.655, 20.022], ["Ru", 1.493, 1.936, 20.018], ["Al", 0.001, 0.049, 20.956], ["Ru", 1.493, 4.761, 20.964]], "upper_crystal": {"fills_the_heights_above_A": 21.43, "vectors_A": [[-2.983, 0.0, 0.0], [0.0, -9.4332, 0.0], [0.0, 2.83, 0.9433]], "atoms_A": [["Ru", 1.493, 2.88, 17.185], ["Al", 0.001, 3.823, 19.071]]}}, "run_times": ["r²SCAN relaxation between two leads, in our DFT code, 3 runs (66 to 198 atoms): 10 to 16 s each on one H200.", "r²SCAN relaxation of a bicrystal and its third vector, in our DFT code, 2 runs (156 atoms): 13 to 15 s each on one H200.", "r²SCAN transmission in our DFT code, 3 runs (102 to 306 atoms): 135 to 471 s each on one H200.", "PBEsol transmission in our DFT code, 3 runs (102 to 306 atoms): 88 to 443 s each on one H200.", "LAK transmission in our DFT code, 3 runs (102 to 306 atoms): 197 to 2,683 s each on one H200.", "r²SCAN relaxation of a bicrystal and its third vector, in our DFT code, 2 runs (52 atoms): 48 to 83 s each on 16 vCPUs (AMD EPYC)."]}